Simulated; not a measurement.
{"formula": "Sr4Sb6O19", "space_group": "I23", "property": "effective masses", "method": {"name": "r²SCAN without spin–orbit coupling or phonons, as the bare bands' conductivity masses, averaged over each edge's carriers at 300 K", "program": "The DFT code and BoltzTraP2 26.3.1", "known_error": "We have no test on bands as narrow as its holes', whose masses depend strongly on the functional, and whose real carriers often hop as small polarons, while in our tests the electrons' masses of 12 semiconductors were 8% off HSE06's."}, "notes": ["The distance to the next band is the least at one k-point, among the states within 0.1 eV of the edge.", "The remaining notes are on the crystal's structure and ground state.", "The gap in r²SCAN is typically 20 to 30% too narrow, by our tests."], "structure": {"cell": {"a": 9.382}, "sites": [["Sr", "8c", 0.147, 0.147, 0.147], ["Sb", "12e", 0.162, 0.5, 0], ["O", "2a", 0, 0, 0], ["O", "12d", 0.3599, 0, 0], ["O", "24f", 0.0108, 0.2885, 0.6657]], "relaxed_in": "r²SCAN", "starting_structure": "a calculated one from the Alexandria database"}, "values": {"electron_mass_mₑ": 0.4, "electron_density_of_states_mass_mₑ": 0.39, "effective_density_of_conduction_states_at_300_K_per_cm3": 6.2e+18, "conduction_bottom_at": "Γ", "distance_to_the_next_conduction_band_eV": 2.26, "hole_mass_mₑ": 34, "hole_density_of_states_mass_mₑ": 38, "effective_density_of_valence_states_at_300_K_per_cm3": 5.8e+21, "valence_top_at": "H", "distance_to_the_next_valence_band_eV": 0.0}, "ground_state": {"method": "r²SCAN", "program": "dft", "energy_above_hull_meV_per_atom": 32, "magnetic_order": "none"}, "notes_on_the_results": {"notes": ["The valence band comes within 0.02 eV of its top at Γ too.", "Three bands meet at the valence top, to within 5 meV."]}, "run_times": {"this_property": ["r²SCAN single point with band energies, 3 runs (29 atoms, 3×3×3 k-mesh): from 16 s (bands at 1 k-point) to 34 s (bands at 15 k-points) on 4 vCPUs (AMD EPYC), summing to 74 s.", "r²SCAN single point with band energies, 4 runs (29 atoms, 3×3×3 k-mesh): from 15 s (bands at 32 k-points) to 75 s (bands at 320 k-points) on 16 vCPUs (AMD EPYC), summing to 3.2 min.", "BoltzTraP2, band interpolation and Boltzmann transport (29 atoms, 4 bands, 103 irreducible k-points): 4 s on 4 vCPUs (AMD EPYC).", "Together these used 56 vCPU-minutes."]}}